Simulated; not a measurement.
{"formula": "BiAlO3", "space_group": "R3c", "property": "point defect", "of": {"defect": "interstitial Bi"}, "method": {"name": "HSE06 supercell at one k-point, with the atoms held where r²SCAN left them after a search in PBEsol, and corrected for its size", "program": "VASP 6.6.1, with our DFT code for the band gap and the permittivities, and pydefect 0.10.1 for the correction", "known_error": "This sort of defect wasn't checked systematically, but donors' levels deeper than 0.1 eV were 0.3 eV from measured ones on average, and anion vacancies' 0.5 eV."}, "notes": ["Charges from +5 to −1 were calculated, in a supercell of 80 atoms whose images lie 10.7 Å apart. There, at one mean-value k-point, away from Γ, VASP relaxed 26 defect structures with PBEsol, and then, with r²SCAN, the best at each charge that the defect held. A relaxation stops, often at its first step in the second functional, once it is predicted to gain under 4 meV more in the first or 8 meV in the second, and that gain is counted. One that runs out of steps may have up to 50 meV left. The size correction (after Kumagai and Oba) uses a static permittivity of 30 to 56 by axis.", "Only its likeliest places were calculated, so a lower one may have been missed. Only the nearest neighbours are listed, so longer bonds may be left out.", "In such a compound of Bi, HSE06's gap may be too wide as well as too narrow, and the levels' depths err with it.", "The remaining notes are on the crystal's structure and ground state.", "The measured crystal that matches it was made under high pressure, and may be only metastable at normal pressure.", "A real form can lie above another if it is made at high pressure or temperature. DFT can also misrank two forms, as r²SCAN puts rutile above anatase, and hcp Co above bcc.", "With spin–orbit coupling a gap in r²SCAN is usually too narrow, so it needn't be nearer the real one than the gap without."], "caution": "Some of these results are doubtful; see the notes after them.", "values": {"host_band_gap_eV": 4.14, "stable_charges": [5, 3, 1, -1], "further_charges_may_be_stable": true, "transition_levels": [{"charges": "+5/+3", "above_valence_band_eV": 1.05, "below_conduction_band_eV": 3.09}, {"charges": "+3/+1", "above_valence_band_eV": 3.07, "below_conduction_band_eV": 1.07}, {"charges": "+1/-1", "above_valence_band_eV": 3.45, "below_conduction_band_eV": 0.69}]}, "structure": {"cell": {"a": 5.373, "c": 13.358}, "sites": [["Bi", "6a", 0, 0, 0], ["Al", "6a", 0, 0, 0.2241], ["O", "18b", 0.1352, 0.3445, 0.295]], "relaxed_in": "r²SCAN", "starting_structure": "a measured one from the Crystallography Open Database"}, "ground_state": {"method": "r²SCAN", "program": "our DFT code", "energy_above_hull_meV_per_atom": 53, "magnetic_order": "none"}, "notes_on_the_results": {"notes": ["VASP then ran HSE06 on seven of the defect's structures and on the perfect cell, with the atoms held. Those are the states that were stable in r²SCAN or might become so, and the hybrid hasn't tested any other charge. The valence-band top is the perfect cell's highest level, moved by r²SCAN's step from its k-point to the true top, and the gap of 4.1 eV is HSE06's by our DFT code. These values leave out spin–orbit coupling, which narrows the ground state's gap by 0.43 eV.", "As the Fermi level rises through the gap, the defect's charge goes from +5 to +3, then +1, then −1. (+5/+3) lies 1.05 eV above the valence-band top and 3.09 eV below the conduction-band bottom. It takes more than one electron at once (negative U), and there the charge +4 lies 0.11 eV higher. (+3/+1) lies 3.07 eV above the valence-band top and 1.07 eV below the conduction-band bottom. It takes more than one electron at once, but there the charge +2 lies 0.06 eV higher, so near that a negative U isn't shown. (+1/−1) lies 3.45 eV above the valence-band top and 0.69 eV below the conduction-band bottom. It takes more than one electron at once (negative U), and there the charge 0 lies 0.25 eV higher.", "Counting from the valence-band top, the study from r²SCAN's energies, in the same gap, has (+5/+3) at 1.21 eV; (+3/+1) at 3.10 eV; (+1/−1) at 3.51 eV.", "At a charge of +3, it has 5 O at 2.15 to 2.55 Å, and one Bi atom has moved 1.3 Å away from it. At a charge of +1, it has 4 O at 2.21 to 2.27 Å, and one Bi atom has moved 1.1 Å away from it. At a charge of +5, it has 5 O at 2.03 to 2.37 Å, and one Bi atom has moved 1.1 Å away from it. At a charge of −1, it has 4 O at 2.25 to 2.28 Å, and 2 Bi atoms have moved 1.1 Å away from it.", "At a charge of −1 at least one starting structure didn't settle, or rearranged the whole cell, and is left out. At a charge of +5 the correction for the cell's size is 2.6 eV. It takes the charge as a point, and hasn't been tested here at so high a charge, so what rests on that state is less sure than usual.", "The remaining notes are on the crystal's structure and ground state.", "Another structure of this formula, one built by analogy with a form of BiGaO₃, in space group Pcca, lies 7 meV per atom below the crystal.", "Without spin–orbit coupling, a wide gap in r²SCAN of an oxide of Bi is typically within about 10% of the measured edge of absorption."]}, "run_times": {"this_property": ["Our DFT code, r²SCAN single point (10 atoms, 108 k-points): 6 s on 4 vCPUs (AMD EPYC).", "Our DFT code, HSE06 single point with band energies (10 atoms, 4×4×4 k-mesh, bands at 1 k-point): 13 s on 16 vCPUs (AMD EPYC).", "Our DFT code, r²SCAN single point with band energies (10 atoms, 196 k-points, bands at 4 k-points): 8 s on 4 vCPUs (AMD EPYC).", "Our DFT code, r²SCAN DFPT Γ-point phonons, permittivity and Born charges with their ground state (10 atoms, 108 k-points, further k-points of its own for the field's response): 13 s on 16 vCPUs (AMD EPYC).", "pydefect, finite-size charge corrections, 39 runs: 2 to 3 s each on 4 vCPUs, summing to 96 s.", "Its runs, timed or not, include those on the perfect crystal, and the semilocal search for the defect's structures."]}}